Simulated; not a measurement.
{"formula": "KGaH2", "space_group": "Cmcm", "property": "orbital make-up of the electronic states", "method": {"name": "r²SCAN, with Löwdin's projections of the states", "program": "our DFT code", "known_error": "In our tests on 61 crystals, our DFT code and VASP agreed within 0.05 eV on a centre and 1 point on a share nine times in ten, but another choice of orbitals often changes a share by 10 to 60% of itself, and typically moves a centre by 0.1 eV, or by 0.3 for an early metal's d and 0.7 for a metal's p."}, "notes": ["Our DFT code projects the states on free atoms' orbitals, made orthogonal by Löwdin's method, and our own script averages over energy, so counts and shares are approximate.", "A shell's centre is the mean energy of the middle 80% of its filled states, over all its element's atoms, and its marks are the means around their 10% and 90% points. Its count includes its share of the bonds, so a formally empty shell has one too.", "Energies are from the valence-band top, and states are counted down to −12 eV, or −17 for K 3p, Ga 4s and Ga 4p. A shell may have gaps between its marks, so its centre is a mean and needn't be a level. Weight in a distant band can pull a mark far out, and the centre too.", "The shares of the highest filled and the lowest empty state are means over any states that are degenerate with them. Those within 0.3 eV can differ, since a flatter band nearby can outweigh that state.", "The rest of the states lies in shells that aren't named, such as most elements' outer s, or in no orbital, as between the atoms. Most metals' empty p shells aren't projected on, so their neighbours' counts and shares take in part of that weight.", "The remaining notes are on the crystal's structure and ground state.", "The gap in r²SCAN is typically 20 to 30% too narrow, by our tests."], "values": {"filled_shells": {"K 3p": {"electrons_per_atom": 6.0, "centre_eV": -14.86, "lower_mark_eV": -15.0, "upper_mark_eV": -14.7}, "Ga 4s": {"electrons_per_atom": 1.0, "centre_eV": -7.07, "lower_mark_eV": -8.6, "upper_mark_eV": -2.3}, "Ga 4p": {"electrons_per_atom": 2.4, "centre_eV": -2.79, "lower_mark_eV": -6.4, "upper_mark_eV": -0.8}, "H 1s": {"electrons_per_atom": 1.2, "centre_eV": -4.29, "lower_mark_eV": -7.7, "upper_mark_eV": -2.1}}, "shares_within_0.3_eV_of_the_valence_band_top_percent": {"Ga 4p": 96, "Ga 4s": 2, "the rest": 2}, "shares_within_0.3_eV_of_the_conduction_band_bottom_percent": {"Ga 4s": 39, "Ga 4p": 35, "H 1s": 3, "the rest": 24}, "shares_of_the_highest_filled_state_percent": {"Ga 4p": 99, "the rest": 1}, "shares_of_the_lowest_empty_state_percent": {"Ga 4s": 45, "Ga 4p": 30, "H 1s": 2, "the rest": 23}}, "structure": {"cell": {"a": 5.39, "b": 11.803, "c": 4.522}, "sites": [["K", "4c", 0, 0.1478, 0.25], ["Ga", "4c", 0, 0.4511, 0.25], ["H", "8g", 0.2291, 0.3599, 0.25]], "relaxed_in": "r²SCAN", "starting_structure": "a calculated one from the Materials Cloud three-dimensional crystals database, as copied in the data set Massive Atomic Diversity"}, "ground_state": {"method": "r²SCAN", "program": "our DFT code", "energy_above_hull_meV_per_atom": 0, "magnetic_order": "none"}, "notes_on_the_results": {"notes": ["The highest energy at which K 3p holds most of the states is −14.80 eV, with no empty range between that and the next filled states."]}, "run_times": {"this_property": ["Our DFT code, r²SCAN single point with density of states (8 atoms, 150 k-points, 12×12×12 k-mesh for the density of states): 9 s on 16 vCPUs (AMD EPYC)."]}}